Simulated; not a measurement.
{"formula": "Sr4MgTi3O12", "space_group": "Im-3m", "property": "magnetocrystalline anisotropy and orbital moments", "method": {"name": "r²SCAN with spin–orbit coupling, by second variation with a local stand-in for r²SCAN's exchange–correlation kernel in the spins' response", "program": "dft", "known_error": "On 20 ferromagnetic metals in our tests, given their measured structures and orders, it had the measured easy direction for 15 and the anisotropy constant within a factor of two for 10, but another order can reverse its sign."}, "notes": ["These values belong to the calculated collinear order, which may well not be the real one, and another order would have others.", "The finest k-mesh has 216 points, with 138 empty bands and a smearing of 0.1 eV.", "By its cubic symmetry the crystal has no anisotropy of second order.", "An element's sites are numbered as they come in the structure.", "The remaining notes are on the crystal's structure and ground state.", "r²SCAN can give a metal moments that are too large, or that the real one lacks, and can choose the wrong order."], "caution": "The crystal's structure or ground state is in some doubt; see the notes after the results.", "values": {"anisotropy_constant_MJ_per_m3": null}, "structure": {"cell": {"a": 7.869}, "sites": [["Sr", "8c", 0.25, 0.25, 0.25], ["Mg", "2a", 0, 0, 0], ["Ti", "6b", 0, 0.5, 0.5], ["O", "12d", 0.25, 0, 0.5], ["O", "12e", 0.2584, 0, 0]], "relaxed_in": "r²SCAN", "starting_structure": "a calculated one from the Alexandria database"}, "ground_state": {"method": "r²SCAN", "program": "dft", "energy_above_hull_meV_per_atom": 81, "magnetic_order": "ferromagnetic", "kind_of_order_is_decided_in_this_method": false}, "notes_on_the_results": {"notes": ["None of the figures below is given as a value, since it is an oxide or a halide that comes out as a metal, which is often false and then spoils the anisotropy.", "Spin–orbit coupling is added to the collinear state by second variation. In r²SCAN the spin moments within atomic spheres are Ti −0.04, O1 0.16, O2 0.18 μB. The net spin moment gives μ₀M = 0.09 T.", "Orbital moments within atomic spheres, in second variation, with the spins along a, and positive where parallel to the atom's spin: O2 0.002 μB.", "The remaining notes are on the crystal's structure and ground state.", "The magnetic order is undecided, since a rougher run with opposed spins, which are slight within the atomic spheres, ended near or below parallel spins and wasn't followed up.", "The ground state's Fermi level lies about 0.4 eV below a gap of about 2.8 eV, with 2 holes between them for every 20 atoms. The crystal's carriers and moments are those of holes in its anions' p bands. A functional without exact exchange spreads such holes too far, and so can a hybrid on the same symmetric structure. A real crystal would probably trap them, on single anions or in bonds between two, and not be a magnetic metal."]}, "run_times": {"this_property": ["r²SCAN single point with force-theorem magnetic anisotropy (20 atoms, 6×6×6 k-mesh, spin-polarised): 42 s on 16 vCPUs (Intel Xeon)."]}}